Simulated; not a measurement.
{"formula": "CuRhSe2", "space_group": "R-3m", "property": "band gap under pressure", "method": {"name": "r²SCAN, from cells of slightly less and more volume with the shape and atoms relaxed, at 0 K", "program": "dft", "known_error": "In our tests of r²SCAN on nine mostly stiff crystals without moments, the gap's dE/d ln V was on average 1.0 eV from the measured one and its dE/dP 7 meV per GPa, though a soft crystal's error per GPa can be many times that."}, "notes": ["The remaining notes are on the crystal's structure and ground state.", "r²SCAN puts Cu's and Ag's filled d levels too high, so such a compound's gap is typically 0.6 to 1.1 eV too narrow, and can close."], "caution": "Some of these results are doubtful; see the notes after them.", "structure": {"cell": {"a": 3.723, "c": 21.084}, "sites": [["Cu", "3a", 0, 0, 0], ["Rh", "3b", 0, 0, 0.5], ["Se", "6c", 0, 0, 0.107]], "relaxed_in": "r²SCAN", "starting_structure": "a calculated one from the Alexandria database"}, "values": {"gap_slope_with_pressure_meV_per_GPa": -15.0, "gap_slope_with_log_volume_eV": 1.25, "least_direct_gap_slope_with_log_volume_eV": 0.55, "hydrostatic_bulk_modulus_GPa": 83.2}, "ground_state": {"method": "r²SCAN", "program": "dft", "energy_above_hull_meV_per_atom": 119, "band_gap_eV": 0.4, "magnetic_order": "none"}, "notes_on_the_results": {"notes": ["With 2% less and more volume (steps of 0.02 in ln V), and the shape and atoms relaxed, the pressure changes by +1.73 and −1.60 GPa, which is a bulk modulus of 83.2 GPa. Each 1% of volume changes a by 0.46% and c by 0.08%.", "The r²SCAN gap changes by −27 meV when squeezed and by +23 meV when stretched, so dE/d ln V is 1.25 eV and dE/dP is −15.0 meV per GPa.", "The least direct gap changes by −12 meV when squeezed and by +10 meV when stretched, so its dE/d ln V is 0.55 eV and its dE/dP is −6.6 meV per GPa.", "A slope of under 1 eV in the volume is within the method's error, so even its sign is unsure."]}, "run_times": {"this_property": ["r²SCAN relaxation in a fixed cell, 5 runs (4 atoms, 500 k-points): from 7 s (1 step) to 17 s (3 steps) on 4 vCPUs (Intel Xeon), summing to 56 s.", "r²SCAN single point with band energies, 3 runs (4 atoms, bands at 40 k-points): from 5 s (338 k-points) to 5 s (256 k-points) on 4 vCPUs (Intel Xeon), summing to 15 s.", "Together these used 4.7 vCPU-minutes."]}}